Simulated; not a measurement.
{"formula": "Cs2TlCd2Br7", "space_group": "I4/mmm", "property": "relaxed structure and formation energy", "method": {"name": "r²SCAN+rVV10", "program": "our DFT code"}, "notes": ["A learned potential took the relaxation's first steps, and DFT finished it. No distortion of lower symmetry was looked for, except any that an order of spins or orbitals brings, so the crystal may be unstable against one.", "The values with spin–orbit coupling rest on a further run, with no atom moved. All the others leave it out. In our tests on six compounds, our DFT code and VASP differed by 0.01 eV per atom on average in the coupling's effect on the formation energy.", "The hull is built from a list of measured and predicted phases of these elements, in the same method. Most of those were relaxed by a learned potential and then loosely by DFT, which in a few left the potential's cell as it was.", "Without spin–orbit coupling, which lowers free atoms of Tl, Pb, Bi and Po, the cohesive energy is too high.", "A label such as Br1 counts that element's sites, in the structure's order.", "The formation energy is relative to bcc Cs, hcp Tl, hcp Cd and solid Br₂.", "Our list of phases has no other structure of this formula, so none was compared.", "Without spin–orbit coupling, the gap in r²SCAN+rVV10 of a halide of Tl or Pb is typically about 10% too narrow."], "values": {"formation_energy_eV_per_atom": -1.364, "energy_above_hull_meV_per_atom": 43, "cohesive_energy_eV_per_atom": 2.78, "band_gap_eV": 2.15, "gap_is_direct": false, "least_direct_gap_eV": 2.66, "density_g_per_cm3": 4.97, "volume_Å3_per_atom": 34.95, "magnetic_order": "none", "formation_energy_with_spin_orbit_eV_per_atom": -1.345, "band_gap_with_spin_orbit_eV": 2.08, "least_direct_gap_with_spin_orbit_eV": 2.51, "dimensions_of_bonding": 3, "is_polar": false, "nearest_neighbours_Å": {"Cd–Br": 2.7, "Cs–Br": 3.58, "Tl–Br": 3.71}, "neighbours": {"Cs": "9 Br (1 at 3.58, 4 at 3.69 and 4 at 3.89 Å)", "Tl": "12 Br (8 at 3.71 and 4 at 3.86 Å) [TlBr₁₂ cuboctahedron]", "Cd": "6 Br (1 at 2.70, 4 at 2.74 and 1 at 2.77 Å) [CdBr₆ octahedron, angles 85 to 95°]", "Br1": "2 Cd at 2.77 Å (180° apart) and 4 Tl at 3.86 Å", "Br2": "1 Cd at 2.70 Å and 5 Cs (1 at 3.58 and 4 at 3.89 Å)", "Br3": "2 Cd at 2.74 Å (170° apart), 2 Cs at 3.69 Å and 2 Tl at 3.71 Å"}, "lowest_mixture_of_other_formulas": [{"formula": "CsCdBr3", "space_group": "P6_3/mmc", "share_of_atoms": 0.833, "formation_energy_eV_per_atom": -1.498, "structure_is_from": "the Materials Project"}, {"formula": "TlBr", "space_group": "Pm-3m", "share_of_atoms": 0.167, "formation_energy_eV_per_atom": -0.954, "structure_is_from": "the Materials Project"}], "energy_above_that_mixture_meV_per_atom": 43}, "structure": {"cell": {"a": 5.463, "c": 28.105}, "sites": [["Cs", "4e", 0, 0, 0.1781], ["Tl", "2a", 0, 0, 0], ["Cd", "4e", 0, 0, 0.4016], ["Br", "2b", 0, 0, 0.5], ["Br", "4e", 0, 0, 0.3055], ["Br", "8g", 0, 0.5, 0.0896]], "relaxed_in": "r²SCAN+rVV10", "before_relaxation": {"source": "a calculated one from the Alexandria database", "space_group": "I4/mmm", "cell": {"a": 5.602, "c": 28.622}, "sites": [["Cs", "4e", 0, 0, 0.1779], ["Tl", "2a", 0, 0, 0], ["Cd", "4e", 0, 0, 0.4018], ["Br", "2b", 0, 0, 0.5], ["Br", "4e", 0, 0, 0.3065], ["Br", "8g", 0, 0.5, 0.09]]}}, "notes_on_the_results": {"notes": ["Through its 12 Br, Tl shares faces with 4 Tl and 8 Cd, and corners with 4 Tl. Through its 6 Br, Cd shares faces with 4 Tl, and corners with 5 Cd (Cd–Br–Cd 170 to 180°). That count leaves out Cs.", "No moments survive from a start with parallel spins.", "The band gap is indirect, from a point near k = (0.4, 0.4, 0) to Γ. The least direct gap lies at Γ. Here k is in the reciprocal axes of the conventional cell."], "on_the_method": {"known_error": "On compounds with a large volume per atom in our tests, it missed measured formation enthalpies by 0.06 eV per atom and volumes by 1.7% on average. Its competing phases and elements may have used any of our builds. Put on one zero, their energies agreed within 0.13 meV per atom in nine of ten, but about one magnetic run in fifty ended in another state."}}, "run_times": {"relaxation_and_ground_state": ["The learned potential PET-MAD, first guess at the structure, which DFT may not use (12 atoms): 13 s on 4 vCPUs (AMD EPYC).", "Our DFT code, r²SCAN+rVV10 single point, 2 runs (12 atoms, 25 k-points): 11 s and 18 s (spin-polarised) on 4 vCPUs (Intel Xeon).", "Our DFT code, r²SCAN+rVV10 relaxation (12 atoms, 25 k-points, 5 steps): 26 s on 4 vCPUs (Intel Xeon).", "Our DFT code, r²SCAN+rVV10 relaxation (12 atoms, 100 k-points, 2 steps): 12 s on 16 vCPUs (Intel Xeon).", "Our DFT code, r²SCAN+rVV10 single point with band energies (12 atoms, 25 k-points, bands at 30 k-points): 7 s on 16 vCPUs (Intel Xeon).", "Our DFT code, r²SCAN+rVV10 single point with band energies (12 atoms, 25 k-points, bands at 10 k-points): 15 s on 4 vCPUs (Intel Xeon).", "Our DFT code, r²SCAN+rVV10+SOC single point with band energies (12 atoms, 25 k-points, bands at 9 k-points): 14 s on 16 vCPUs (Intel Xeon).", "Together these used 14 vCPU-minutes."]}}